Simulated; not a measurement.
{"formula": "Li2C2N8·2H2O", "space_group": "P-1", "property": "electric field gradients and quadrupole couplings", "method": {"name": "r²SCAN+rVV10", "program": "dft", "known_error": "In our tests on 74 crystals, 83 quadrupole couplings of various elements lay typically 10% from the measured ones, and within 25% four times in five, though small ones can be far off."}, "notes": ["The gradients are for atoms at rest. Vzz is the tensor's principal value of largest size. A coupling is the size of eQVzz/h, for the isotope's tabulated quadrupole moment Q (Stone, IAEA, INDC(NDS)-0833, 2021). A site's number counts its element's sites in the structure's order.", "Our tests had no ²H, and no ¹⁴N in a molecule. Where water or a CH₃, NH₃ or NH₄ group turns, a measured coupling is an average, and can be far smaller.", "The remaining notes are on the crystal's structure and ground state.", "The gap in r²SCAN+rVV10 is typically 20 to 30% too narrow, by our tests."], "caution": "Some of these results are doubtful; see the notes after them.", "structure": {"cell": {"a": 3.322, "b": 7.319, "c": 7.391, "alpha": 83.17, "beta": 87.87, "gamma": 80.76}, "sites": [["Li", "2i", 0.0634, 0.133, 0.2806], ["C", "2i", 0.0447, 0.5784, 0.4377], ["O", "2i", 0.4629, 0.7709, 0.8414], ["N", "2i", -0.0026, 0.7542, 0.4775], ["N", "2i", 0.1125, 0.8517, 0.3259], ["N", "2i", 0.1874, 0.5664, 0.2673], ["N", "2i", 0.2259, 0.7398, 0.2015], ["H", "2i", 0.4027, 0.7683, 0.9742], ["H", "2i", 0.4324, 0.3597, 0.1799]], "relaxed_in": "r²SCAN+rVV10", "starting_structure": "a calculated one from the Materials Cloud three-dimensional crystals database, as copied in the data set Massive Atomic Diversity"}, "values": {"sites": {"Li": {"Vzz_1e21_V_per_m2": 0.034, "asymmetry": 0.51, "isotope": "7Li", "quadrupole_coupling_size_MHz": 0.033, "highest_NQR_line_MHz": 0.017}, "C": {"Vzz_1e21_V_per_m2": -1.06, "asymmetry": 0.97}, "O": {"Vzz_1e21_V_per_m2": -11.4, "asymmetry": 0.88, "isotope": "17O", "quadrupole_coupling_size_MHz": 7.08, "highest_NQR_line_MHz": 1.91}, "N1": {"Vzz_1e21_V_per_m2": -7.83, "asymmetry": 0.55, "Vzz_axis": "at 41° to its shortest bond (to C)", "isotope": "14N", "quadrupole_coupling_size_MHz": 3.87, "highest_NQR_line_MHz": 3.43}, "N2": {"Vzz_1e21_V_per_m2": -8.28, "asymmetry": 0.64, "Vzz_axis": "at 53° to its shortest bond (to N)", "isotope": "14N", "quadrupole_coupling_size_MHz": 4.09, "highest_NQR_line_MHz": 3.72}, "N3": {"Vzz_1e21_V_per_m2": -7.63, "asymmetry": 0.55, "Vzz_axis": "at 64° to its shortest bond (to N)", "isotope": "14N", "quadrupole_coupling_size_MHz": 3.77, "highest_NQR_line_MHz": 3.35}, "N4": {"Vzz_1e21_V_per_m2": -8.18, "asymmetry": 0.61, "Vzz_axis": "at 53° to its shortest bond (to N)", "isotope": "14N", "quadrupole_coupling_size_MHz": 4.04, "highest_NQR_line_MHz": 3.64}, "H1": {"Vzz_1e21_V_per_m2": 2.94, "asymmetry": 0.13, "isotope": "2H", "quadrupole_coupling_size_MHz": 0.203, "highest_NQR_line_MHz": 0.159}, "H2": {"Vzz_1e21_V_per_m2": 2.95, "asymmetry": 0.13, "isotope": "2H", "quadrupole_coupling_size_MHz": 0.204, "highest_NQR_line_MHz": 0.159}}}, "ground_state": {"method": "r²SCAN+rVV10", "program": "dft", "energy_above_hull_meV_per_atom": 181, "magnetic_order": "none"}, "notes_on_the_results": {"notes": ["By Löwdin's projections, N1's p orbital along the axis of Vzz holds 1.55 electrons, and the two across it 1.14 each on average; N2's p orbital along the axis of Vzz holds 1.49 electrons, and the two across it 1.09 each on average; N4's p orbital along the axis of Vzz holds 1.45 electrons, and the two across it 1.08 each on average. These counts move charge from anions to cations, so they compare only between sites with like neighbours, and to about 0.03 electron. In our tests such counts followed large changes of a gradient, but not always those of about 10%.", "Where the asymmetry is near 1, Vzz's sign and axis say little."]}, "run_times": {"this_property": ["r²SCAN+rVV10 single point with electric field gradients (18 atoms, 240 k-points): 9 s on 16 vCPUs (AMD EPYC).", "r²SCAN+rVV10 single point (18 atoms, 240 k-points): 17 s on 16 vCPUs (AMD EPYC).", "Together these used 6.9 vCPU-minutes."]}}